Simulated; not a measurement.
{"formula": "HfVRh6", "space_group": "P4/mmm", "property": "electric field gradients and quadrupole couplings", "method": {"name": "r²SCAN", "program": "dft", "known_error": "In our tests on 74 crystals, 83 quadrupole couplings of various elements lay typically 10% from the measured ones, and within 25% four times in five, though small ones can be far off."}, "notes": ["The gradients are for atoms at rest. Vzz is the tensor's principal value of largest size. A coupling is the size of eQVzz/h, for the isotope's tabulated quadrupole moment Q (Stone, IAEA, INDC(NDS)-0833, 2021). A site's number counts its element's sites in the structure's order.", "Spin–orbit coupling is left out, which can move the gradients at and beside Hf. In our tests it moved some heavy elements' by next to nothing, and Bi's in Bi₂Se₃ by over half."], "caution": "Some of these results are doubtful; see the notes after them.", "structure": {"cell": {"a": 5.458, "c": 3.822}, "sites": [["Hf", "1a", 0, 0, 0], ["V", "1c", 0.5, 0.5, 0], ["Rh", "2f", 0, 0.5, 0], ["Rh", "4k", 0.2592, 0.2592, 0.5]], "relaxed_in": "r²SCAN", "starting_structure": "a guess, made by putting other elements into another crystal's structure, and relaxing or resizing it with learned potentials"}, "values": {"sites": {"Hf": {"Vzz_1e21_V_per_m2": 0.73, "asymmetry": 0.0, "isotope": "177Hf", "quadrupole_coupling_size_MHz": 59.5, "highest_NQR_line_MHz": 12.7}, "V": {"Vzz_1e21_V_per_m2": 0.45, "asymmetry": 0.0, "Vzz_axis": "along c", "isotope": "51V", "quadrupole_coupling_size_MHz": 0.564, "highest_NQR_line_MHz": 0.121}, "Rh1": {"Vzz_1e21_V_per_m2": -3.13, "asymmetry": 0.87}, "Rh2": {"Vzz_1e21_V_per_m2": -3.43, "asymmetry": 0.13}}}, "ground_state": {"method": "r²SCAN", "program": "dft", "energy_above_hull_meV_per_atom": 12, "magnetic_order": "none"}, "notes_on_the_results": {"notes": ["At V, a coarser mesh of k-points changes the gradient by 7%.", "By Löwdin's projections, V's d orbitals hold 3.76 electrons, and dxy + dx²−y² − (dxz + dyz)/2 − dz² is +0.04, with z along the axis of Vzz. These counts move charge from anions to cations, so they compare only between sites with like neighbours, and to about 0.03 electron. A positive imbalance makes Vzz more positive, but uneven p orbitals, which aren't counted, often outweigh it.", "At Hf, Rh1 and Rh2, a coarser mesh of k-points may change the gradient by up to a quarter, or by 0.04 × 10²¹ V/m² where it is small.", "Where the asymmetry is near 1, Vzz's sign and axis say little."]}, "run_times": {"this_property": ["r²SCAN single point with electric field gradients (8 atoms, 3,388 k-points): 17 s on 16 vCPUs (AMD EPYC).", "r²SCAN single point with electric field gradients (8 atoms, 1,620 k-points): 27 s on 4 vCPUs (AMD EPYC).", "r²SCAN single point (8 atoms, 784 k-points): 23 s on 4 vCPUs (AMD EPYC).", "Together these used 7.9 vCPU-minutes."]}}